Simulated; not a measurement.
{"formula": "HfTa3Mn4", "space_group": "P4/mmm", "property": "orbital make-up of the electronic states", "method": {"name": "r²SCAN, with Löwdin's projections of the states", "program": "our DFT code", "known_error": "In our tests on 61 crystals, our DFT code and VASP agreed within 0.05 eV on a centre and 1 point on a share nine times in ten, but another choice of orbitals often changes a share by 10 to 60% of itself, and typically moves a centre by 0.1 eV, or by 0.3 for an early metal's d and 0.7 for a metal's p."}, "notes": ["Our DFT code projects the states on free atoms' orbitals, made orthogonal by Löwdin's method, and our own script averages over energy, so counts and shares are approximate.", "A shell's centre is the mean energy of the middle 80% of its filled states, over all its element's atoms, and its marks are the means around their 10% and 90% points. Its count includes its share of the bonds, so a formally empty shell has one too.", "Energies are from the Fermi level, and states are counted down to −12 eV, or −17 for Hf 5d and Ta 5d. A shell may have gaps between its marks, so its centre is a mean and needn't be a level. Weight in a distant band can pull a mark far out, and the centre too.", "Densities of states are of both spins, and are converged to about 5%, except beside narrow peaks and in dips. Those at the Fermi level are averaged over about 0.1 eV, so beside a steep edge they take in its tail.", "The rest of the states lies in shells that aren't named, such as most elements' outer s, or in no orbital, as between the atoms. Most metals' empty p shells aren't projected on, so their neighbours' counts and shares take in part of that weight.", "These states are calculated without spin–orbit coupling, which would split Hf 5d and Ta 5d."], "caution": "The crystal's structure or ground state is in some doubt; see the notes after the results.", "values": {"filled_shells": {"Hf 5d": {"electrons_per_atom": 3.2, "centre_eV": -2.02, "lower_mark_eV": -3.9, "upper_mark_eV": -0.6}, "Ta 5d": {"electrons_per_atom": 4.0, "centre_eV": -2.5, "lower_mark_eV": -4.3, "upper_mark_eV": -0.9}, "Mn 3d": {"electrons_per_atom": 6.0, "centre_eV": -1.47, "lower_mark_eV": -3.3, "upper_mark_eV": -0.4}}, "states_at_the_fermi_level_per_eV_per_atom": 0.56, "mean_states_per_eV_per_atom_in_ranges_from_the_fermi_level": {"−1.5 to 0 eV": 1.6, "−0.3 to 0 eV": 0.89, "0 to 0.3 eV": 0.31, "0 to 1.5 eV": 0.44}, "shares_at_the_fermi_level_percent": {"Mn 3d": 73, "Ta 5d": 9, "Hf 5d": 4, "the rest": 15}, "states_at_the_fermi_level_per_eV_per_atom_of_its_element": {"Hf 5d": 0.17, "Ta 5d": 0.13, "Mn 3d": 0.83}}, "structure": {"cell": {"a": 3.064, "c": 12.305}, "sites": [["Hf", "1a", 0, 0, 0], ["Ta", "1b", 0, 0, 0.5], ["Ta", "2g", 0, 0, 0.2519], ["Mn", "2h", 0.5, 0.5, 0.1341], ["Mn", "2h", 0.5, 0.5, 0.3779]], "relaxed_in": "r²SCAN", "starting_structure": "a calculated one from the Alexandria database"}, "ground_state": {"method": "r²SCAN", "program": "our DFT code", "energy_above_hull_meV_per_atom": 49, "magnetic_order": "ferromagnetic", "kind_of_order_is_decided_in_this_method": false}, "notes_on_the_results": {"notes": ["Within 1.5 eV of the Fermi level the density of states, per eV and atom and averaged over about 0.1 eV, is highest (2.25) at −0.90 eV. It stays above half of that from −2.23 to −0.43 eV, which reaches beyond those 1.5 eV. Within 1.5 eV of the Fermi level it is lowest (0.16) at +0.35 eV.", "The remaining notes are on the crystal's structure and ground state.", "The magnetic order is undecided, since the lowest states are too close to rank with confidence. DFT often gives a metal weak moments that the real one lacks, so this one's may not be real."]}, "run_times": {"this_property": ["Our DFT code, r²SCAN single point with density of states, 3 runs (8 atoms, 2,646-point k-mesh for the density of states, spin-polarised): from 44 s (432 k-points) to 85 s (1,445 k-points) on 16 vCPUs, summing to 3.0 min."]}}